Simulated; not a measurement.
{"series": "Core levels of the products of the adsorption of HfBr4 on the metals, nitrides and oxides that meet in selective deposition", "what_changes": "the surface", "about": "These values are gathered from the members' own records, and the series may have further members that aren't given here. A pair of members is compared in the methods that have both. The methods disagree on it if two put it in opposite orders, each by more than any stated margin, and it's otherwise too close to tell if one is within that margin. Signs are counted likewise. A percentage is null where the mean size is within the margin. Agreement between methods doesn't show that they're right.", "quantities": [{"quantity": "shift from free HfBr4's Hf bonded to 4 Br, in eV", "methods_and_checks": ["Plane-wave PAW DFT in VASP 6.6.1, as the difference of total energies with and without a core hole, corrected on a surface for the hole's periodic images. Each functional takes the same structure, which r²SCAN+rVV10 in our DFT code relaxed, mostly from a learned potential's proposal. Each element's binding energies are tied to one measured line, so the functionals' agreement on their size shows little, and it's their changes between members that test them. The runs have a frozen core, and on our test molecules r²SCAN's 2p shifts of Al, Si, P and S were on average 6 to 7% larger than all-electron PySCF's, by up to 0.6 eV, and some metals' were off by as large a share or more. A small shift whose initial- and final-state parts nearly cancel can be off by a larger one. A member with unlike atoms of an element gives the sort that its note names. Unless the quantity names an element, that atom can be of another element from one member to the next, as the one that binds comes first. Outside metals each face has its own zero, its vacuum level, so a change of binding energy between faces includes that of their potentials, and spectra wouldn't show it as it stands. Members can differ in their site and coverage, and their own records have the known errors."], "members": [{"member": "bare W(110)", "note": "4f7/2 of Hf in Br4Hf, bonded to 4 Br, and to 4 W of the surface; counted from free HfBr4's Hf bonded to 4 Br; its sort is unchecked against measurements", "r²SCAN": -3.89, "RPBE": -3.78, "PBEsol": -3.59}, {"member": "hydroxylated monoclinic HfO₂(-111), with 2.3 terminal OH and 2.3 bridging OH per nm²", "note": "4f7/2 of Hf in Br3Hf, bonded to 3 Br, and to 3 O of the surface; counted from free HfBr4's Hf bonded to 4 Br; its sort is unchecked against measurements", "r²SCAN": -1.7, "HSE06": -1.66, "PBEsol": -1.75}], "agreement": {"margin": 0.1, "all methods": {"on_each_member's_sign": {"agree": 2, "disagree": 0}, "on_each_pair's_order": {"agree": 1, "disagree": 0}}, "PBEsol against r²SCAN": {"on_each_member's_sign": {"agree": 2, "disagree": 0}, "on_each_pair's_order": {"agree": 1, "disagree": 0}, "mean_difference": 0.125, "mean_absolute_difference_as_percent_of_the_mean_size": 6.3, "mean_absolute_difference_in_changes_between_members_as_percent_of_their_mean_size": 16.0}}}, {"quantity": "shift from free HfBr4's Br bonded to Hf, in eV", "methods_and_checks": ["Plane-wave PAW DFT in VASP 6.6.1, as the difference of total energies with and without a core hole, corrected on a surface for the hole's periodic images. Each functional takes the same structure, which r²SCAN+rVV10 in our DFT code relaxed, mostly from a learned potential's proposal. Each element's binding energies are tied to one measured line, so the functionals' agreement on their size shows little, and it's their changes between members that test them. The runs have a frozen core, and on our test molecules r²SCAN's 2p shifts of Al, Si, P and S were on average 6 to 7% larger than all-electron PySCF's, by up to 0.6 eV, and some metals' were off by as large a share or more. A small shift whose initial- and final-state parts nearly cancel can be off by a larger one. A member with unlike atoms of an element gives the sort that its note names. Unless the quantity names an element, that atom can be of another element from one member to the next, as the one that binds comes first. Outside metals each face has its own zero, its vacuum level, so a change of binding energy between faces includes that of their potentials, and spectra wouldn't show it as it stands. Members can differ in their site and coverage, and their own records have the known errors."], "members": [{"member": "bare W(110)", "note": "3d5/2 of Br in Br4Hf, bonded to Hf, and to 3 W of the surface; counted from free HfBr4's Br bonded to Hf; its sort is unchecked against measurements", "r²SCAN": -1.29, "RPBE": -1.39, "PBEsol": -1.26}, {"member": "hydroxylated monoclinic HfO₂(-111), with 2.3 terminal OH and 2.3 bridging OH per nm²", "note": "3d5/2 of Br in Br3Hf, bonded to Hf, and to Hf of the surface; counted from free HfBr4's Br bonded to Hf; its sort is unchecked against measurements", "r²SCAN": -1.99, "HSE06": -1.97, "PBEsol": -1.97}], "agreement": {"margin": 0.1, "all methods": {"on_each_member's_sign": {"agree": 2, "disagree": 0}, "on_each_pair's_order": {"agree": 1, "disagree": 0}}, "PBEsol against r²SCAN": {"on_each_member's_sign": {"agree": 2, "disagree": 0}, "on_each_pair's_order": {"agree": 1, "disagree": 0}, "mean_difference": 0.025, "mean_absolute_difference_as_percent_of_the_mean_size": 1.5, "mean_absolute_difference_in_changes_between_members_as_percent_of_their_mean_size": 1.4}}}, {"quantity": "shift from the substrate's own line, of a surface atom that the species has changed, in eV", "methods_and_checks": ["Plane-wave PAW DFT in VASP 6.6.1, as the difference of total energies with and without a core hole, corrected on a surface for the hole's periodic images. Each functional takes the same structure, which r²SCAN+rVV10 in our DFT code relaxed, mostly from a learned potential's proposal. Each element's binding energies are tied to one measured line, so the functionals' agreement on their size shows little, and it's their changes between members that test them. The runs have a frozen core, and on our test molecules r²SCAN's 2p shifts of Al, Si, P and S were on average 6 to 7% larger than all-electron PySCF's, by up to 0.6 eV, and some metals' were off by as large a share or more. A small shift whose initial- and final-state parts nearly cancel can be off by a larger one. A member with unlike atoms of an element gives the sort that its note names. Unless the quantity names an element, that atom can be of another element from one member to the next, as the one that binds comes first. Outside metals each face has its own zero, its vacuum level, so a change of binding energy between faces includes that of their potentials, and spectra wouldn't show it as it stands. Members can differ in their site and coverage, and their own records have the known errors."], "members": [{"member": "bare W(110)", "note": "4f7/2 of surface W bonded to 10 W, and to Br of the species; its sort is unchecked against measurements", "r²SCAN": -0.2, "RPBE": -0.19, "PBEsol": -0.17}, {"member": "hydroxylated monoclinic HfO₂(-111), with 2.3 terminal OH and 2.3 bridging OH per nm²", "note": "1s of surface O bonded to H and Hf, and to Hf of the species; its sort is unchecked against measurements", "r²SCAN": 1.46, "HSE06": 1.46, "PBEsol": 1.33}], "agreement": {"margin": 0.1, "all methods": {"on_each_member's_sign": {"agree": 2, "disagree": 0}, "on_each_pair's_order": {"agree": 1, "disagree": 0}}, "PBEsol against r²SCAN": {"on_each_member's_sign": {"agree": 2, "disagree": 0}, "on_each_pair's_order": {"agree": 1, "disagree": 0}, "mean_difference": -0.05, "mean_absolute_difference_as_percent_of_the_mean_size": 9.6, "mean_absolute_difference_in_changes_between_members_as_percent_of_their_mean_size": 9.6}}}]}